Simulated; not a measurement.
{"formula": "C3H6AuIN2S", "space_group": "P2_1/c", "property": "band gap under pressure", "method": {"name": "r²SCAN+rVV10, from cells of slightly less and more volume with the shape and atoms relaxed, at 0 K", "program": "dft", "known_error": "In our tests of r²SCAN on nine mostly stiff crystals without moments, the gap's dE/d ln V was on average 1.0 eV from the measured one and its dE/dP 7 meV per GPa, though a soft crystal's error per GPa can be many times that."}, "notes": ["Its molecules, chains or layers are only weakly bound to one another, so the modulus, and any slope per GPa, is rough.", "The slopes leave out spin–orbit coupling, which can change them.", "The remaining notes are on the crystal's structure and ground state.", "In our tests on compounds of Rh, Ir, Pd, Pt or Au with oxygen or a halogen, the gap in r²SCAN+rVV10 was typically 30 to 50% narrower than HSE06's, which may itself be too wide.", "With spin–orbit coupling a gap in r²SCAN+rVV10 is usually too narrow, so it needn't be nearer the real one than the gap without."], "caution": "The crystal's structure or ground state is in some doubt; see the notes after the results.", "values": {"gap_slope_with_pressure_meV_per_GPa": -331, "gap_slope_with_log_volume_eV": 4.76, "least_direct_gap_slope_with_log_volume_eV": 4.17, "hydrostatic_bulk_modulus_GPa": 14.4}, "structure": {"cell": {"a": 6.321, "b": 14.105, "c": 8.197, "beta": 100.31}, "sites": [["Au", "2a", 0, 0, 0], ["Au", "2b", 0.5, 0, 0], ["C", "4e", 0.0176, 0.1159, 0.6554], ["C", "4e", 0.128, 0.1618, 0.413], ["C", "4e", 0.2852, 0.0877, 0.5031], ["N", "4e", 0.0111, 0.6798, 0.9657], ["N", "4e", 0.1744, 0.056, 0.6362], ["H", "4e", 0.0339, 0.1344, 0.2974], ["H", "4e", 0.1328, 0.7275, 0.9821], ["H", "4e", 0.2089, 0.2267, 0.3865], ["H", "4e", 0.244, 0.0129, 0.7297], ["H", "4e", 0.3094, 0.0288, 0.4223], ["H", "4e", 0.4408, 0.1189, 0.556], ["S", "4e", 0.1382, 0.6133, 0.6935], ["I", "4e", 0.461, 0.6634, 0.3553]], "relaxed_in": "r²SCAN+rVV10", "starting_structure": "a measured one from the Crystallography Open Database"}, "ground_state": {"method": "r²SCAN+rVV10", "program": "dft", "energy_above_hull_meV_per_atom": 146, "band_gap_eV": 2.94, "band_gap_with_spin_orbit_eV": 2.77, "magnetic_order": "none"}, "notes_on_the_results": {"notes": ["With 2% less and more volume (steps of 0.02 in ln V), and the shape and atoms relaxed, the pressure changes by +0.31 and −0.26 GPa, which is a bulk modulus of 14.4 GPa. Each 1% of volume changes a by 0.54%, b by 0.25% and c by 0.20%, and the angles too.", "The r²SCAN+rVV10 gap changes by −96 meV when squeezed and by +94 meV when stretched, so dE/d ln V is 4.76 eV and dE/dP is −331.3 meV per GPa.", "The least direct gap changes by −85 meV when squeezed and by +81 meV when stretched, so its dE/d ln V is 4.17 eV and its dE/dP is −290.2 meV per GPa.", "The remaining notes are on the crystal's structure and ground state.", "The ground state's band edges weren't searched for again with spin–orbit coupling, so its gap with that may be too wide."]}, "run_times": {"this_property": ["r²SCAN+rVV10 relaxation in a fixed cell, 9 runs (56 atoms, 60 k-points): from 33 s (3 steps) to 89 s (7 steps) on 16 vCPUs, summing to 9.7 min.", "r²SCAN+rVV10 single point with band energies, 3 runs (56 atoms, 20 k-points, bands at 48 k-points): 20 to 26 s each on 16 vCPUs (AMD EPYC), summing to 69 s.", "Together these used 2.9 vCPU-hours."]}}